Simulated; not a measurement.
{"formula": "TaPd9In2", "space_group": "P4/mmm", "property": "optical response and colour of a metal", "method": {"name": "r²SCAN", "program": "dft", "known_error": "In our tests on 21 metals, its reflectance near 633 nm missed the measured one by 4 percentage points in the median, but by 19 to 28 in copper, TiN and AuAl₂, and in an earlier test by 38 in VN."}, "notes": ["The spectrum is that of independent particles, without local fields or spin–orbit coupling. The free electrons' damping isn't calculated, but taken as 0.1 eV. The transitions between bands are smeared by 0.1 eV, and their lifetimes, which would smooth peaks and dips, are left out.", "A reflectance is a flat surface's at normal incidence, and the colour is that of its mirror reflection in daylight. They and ε are means over polarisations. The film is free-standing and has that mean ε, and the sunlight is AM1.5G. The sphere is far smaller than the wavelength, and a value for a range is a mean over photon energy.", "The lowest plasmon is taken as the first energy at which ε₁ rises through zero with an ε₂ under 2, or under 5 if that zero is sharp."], "structure": {"cell": {"a": 3.963, "c": 12.008}, "sites": [["Ta", "1a", 0, 0, 0], ["Pd", "1c", 0.5, 0.5, 0], ["Pd", "2e", 0, 0.5, 0.5], ["Pd", "2h", 0.5, 0.5, 0.3286], ["Pd", "4i", 0, 0.5, 0.1572], ["In", "2g", 0, 0, 0.3351]], "relaxed_in": "r²SCAN", "starting_structure": "a calculated one from the Alexandria database"}, "values": {"unscreened_plasma_energy_of_free_electrons_eV": 3.17, "least_unscreened_plasma_energy_over_polarisations_eV": 2.4, "polarisation_of_plasmon_and_onset": "across c", "lowest_plasmon_eV": null, "interband_onset_eV": null, "reflectance_percent": {"450 nm": 58, "550 nm": 69, "633 nm": 65, "650 nm": 65}, "permittivity_at_633_nm": {"ε1": -2.8, "ε2": 41}, "interband_ε2": {"0.5 eV": 29, "0.75 eV": 37, "1 eV": 28, "1.25 eV": 36, "1.5 eV": 46, "2 eV": 40, "3 eV": 15, "5 eV": 6.2}, "plasmonic_quality_−ε1/ε2_at_633_nm": 0.07, "colour_CIELAB": {"L*": 86, "a*": -4, "b*": 7, "C*": 8}, "sunlight_absorbed_by_an_opaque_piece_percent": 38, "daylight_through_a_10_nm_film_percent": 13, "width_of_hyperbolic_range_eV": 0.0, "absorption_of_a_small_sphere_in_water_um2_per_um3": {"400 to 700 nm": 13, "700 to 1350 nm": 2.7}, "mean_interband_ε2_from_800_to_2500_nm": 35}, "ground_state": {"method": "r²SCAN", "program": "dft", "energy_above_hull_meV_per_atom": 0, "magnetic_order": "none"}, "notes_on_the_results": {"notes": ["The free electrons' plasma energy is 3.17 eV (3.5 across c and 2.4 along c). The plasmon is given for light polarised across c, where the crystal conducts best. That polarisation's ε₁ first rises through zero at 0.52 eV, but with an ε₂ of 41 that is too damped to count as a plasmon. That polarisation has no plasmon up to 24 eV.", "Up to 8 eV, the mean ε₂ of the transitions between bands has local peaks of 37 at 0.8 eV and 47 at 1.6 eV. For light polarised across c, the ε₂ of the transitions between bands is already over 1 at 0.3 eV, the lowest energy that is looked at, so no onset is given.", "The absorption of a small sphere of it in water has no strong, clear peak between 0.5 and 5 eV, but rises to 86 μm² per μm³ by 5 eV. The sphere's plasmon needs ε₁ near −3.5 and a small ε₂.", "From 0.34 eV to 0.51 eV, ε₁ is negative for one polarisation and positive for another, and that is the widest of several such stretches. But to count as hyperbolic it has to be larger in size than ε₂ in both, and no such range is 0.05 eV wide. Within that stretch it comes nearest at 0.40 eV, where ε is −28 + 49i across c and 16 + 29i along c."]}, "run_times": {"this_property": ["r²SCAN single point with independent-particle optics (12 atoms, 324 k-points, 162-point k-mesh for the optics, 208 bands, k·p interpolation between the k-points): 3.8 min on 4 vCPUs (AMD EPYC)."]}}